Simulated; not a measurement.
{"formula": "Al7C3N3", "space_group": "P6_3mc", "property": "core-level shift in X-ray photoemission", "of": {"line": "N 1s", "reference": "TiN, in space group 225"}, "method": {"name": "r²SCAN without spin–orbit coupling, with a core electron lifted to the Fermi level on one atom in a supercell of 234 atoms, and the valence electrons relaxed (ΔSCF). Our own script subtracts the reference crystal's result", "program": "VASP 6.6.1", "known_error": "In our tests on 43 lines of metals it missed the measured shifts by 0.3 eV on average, and Pd's and Pt's in intermetallics were about 0.6 too high."}, "notes": ["The sites of N are numbered as the structure lists them, and a value without a site is the mean over its atoms.", "A positive shift is a higher binding energy than the reference's. The initial-state part is from the level's depth in the ground state, and the screening part is positive where the hole is screened less well than in the reference. Satellites, vibrations and surfaces are left out.", "The level's depth is from the crystal's own cell, and the screening part from two runs of the supercell with the same settings, with the hole and without. There the hole's atom is a species of its own, and the others may have softer PAW files.", "The reference was calculated at its measured structure."], "values": {"binding_energy_from_the_fermi_level_eV": 397.45, "binding_energy_shift_eV": 0.28, "initial_state_part_eV": -0.68, "screening_part_eV": 0.96, "binding_energy_from_the_fermi_level_by_site_eV": {"N1": 396.9, "N2": 398.11, "N3": 397.35}, "binding_energy_shift_by_site_eV": {"N1": -0.27, "N2": 0.94, "N3": 0.18}, "initial_state_part_by_site_eV": {"N1": -1.34, "N2": -0.05, "N3": -0.65}, "screening_part_by_site_eV": {"N1": 1.07, "N2": 0.99, "N3": 0.83}, "counted_from": "the Fermi level", "reference_counted_from": "the Fermi level"}, "structure": {"cell": {"a": 3.232, "c": 31.858}, "sites": [["Al", "2a", 0, 0, 0], ["Al", "2a", 0, 0, 0.1302], ["Al", "2a", 0, 0, 0.2807], ["Al", "2b", "1/3", "2/3", 0.0726], ["Al", "2b", "1/3", "2/3", 0.2019], ["Al", "2b", "1/3", "2/3", 0.3589], ["Al", "2b", "1/3", "2/3", 0.9206], ["C", "2a", 0, 0, 0.0601], ["C", "2a", 0, 0, 0.3888], ["C", "2b", "1/3", "2/3", 0.1409], ["N", "2a", 0, 0, 0.2231], ["N", "2b", "1/3", "2/3", 0.3012], ["N", "2b", "1/3", "2/3", 0.9773]], "relaxed_in": "r²SCAN", "starting_structure": "a measured one from the Crystallography Open Database"}, "ground_state": {"method": "r²SCAN", "program": "our DFT code", "energy_above_hull_meV_per_atom": 110, "magnetic_order": "none"}, "run_times": {"this_property": ["VASP, r²SCAN ground state with its core levels, 2 runs: 46 s (2 atoms, 22×22×22 k-mesh) and 4.0 min (26 atoms, 450 k-points) on 16 vCPUs (AMD EPYC).", "VASP, r²SCAN ΔSCF core-level binding energy from a ground state and a core-hole run, 4 runs: from 6.1 min (54 atoms, 4×4×4 k-mesh) to 84 min (234 atoms, 16 k-points) on 16 vCPUs, summing to 3.6 h.", "Together these used 58 vCPU-hours.", "Its runs, timed or not, include those on its reference."]}}